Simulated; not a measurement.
{"material": "NiP₃ on Ge(001)", "family": "metallic compounds on silicon and germanium", "design": {"semiconductor": "Ge", "face": "(001)", "contact": "NiP3"}, "name": "NiP₃ on Ge(001)", "semiconductor": "Ge", "semiconductor_face": "(001)", "contact": "NiP3", "contact_structure": "relaxed from COD 1526484", "contact_space_group": "Im-3", "spin": "none, so any magnetic order is left out", "terminating_element": null, "segregated_element": null, "method": "Periodic cells of alternating semiconductor and contact, each with two interfaces and its own orientation of the contact, which takes the strain. The learned potential PET-MAD chose each cell's endings and arrangement. Our DFT code then relaxed all but the semiconductor's middle in r²SCAN (PAW, 480 eV). A barrier joins r²SCAN's Fermi level to the bulk's HSE06 band edges through the electrostatic potential in that middle, with spin–orbit coupling in the valence edge. It and the interface energy are means of the cell's two interfaces. The interface energy is against the bulk semiconductor and the strained contact, whose strain energy is the learned potential's, at the chemical potentials given, which are in the middle of any range that is left free, and against the pure element for any added atoms. That with no reservoir has each cell at the potentials that favour it least, of those that the two crystals allow. A relaxation has settled once its forces are under 0.12 eV/Å and the next step promises under 0.03 eV, or once they are under 0.35 eV/Å and two steps have gained under 0.03 eV.", "check_against_measurements": {"summary": "This method failed its comparison with measurements on such contacts. Against published barriers of 12 compound contacts on Si and Ge, half of them sputtered nitrides and most with one reading, it was 0.30 eV off (root mean square). The difference between two contacts was 0.36 eV off, which is worse than the 0.26 eV of predicting none, and had the right sign in only 7 of 18 pairs that differ by 0.2 eV or more. Three of the nitrides, including the worst miss, had an amorphous layer at the interface, which the calculation lacks, but it fails without them too. SiGe and interface energies are unchecked. So these values are this method's, and aren't known to be a real contact's.", "properties": {}}, "known_limit": "In the comparison with measurements, six of the seven contacts on Ge whose electron barriers were calculated under 0.35 eV measure 0.49 to 0.60 eV. So a low calculated electron barrier on Ge, or a high one for holes, is probably not a real contact's.", "notes": ["with one cell, the barrier is that of the arrangement found, and another search could give a different one", "every interface is clean and at 0 K; the search lets the outer 3 to 4 Å of each crystal mix, which for a reactive metal can take up most or all of the contact, as that may be only 11 Å thick", "the search is short and can miss the lowest arrangement, and the barriers have no image lowering or band bending", "the k-mesh is shifted to leave out the zone's centre, so states at a band's very edge aren't sampled; a negative barrier means that the Fermi level lies in the band, and its size is rough", "VASP supplied the band edges' small steps from the k-mesh to the true extrema, and the spin–orbit shift"], "caution": "Some of these results are doubtful; see the notes after them.", "electron_barrier_eV": 0.36, "hole_barrier_eV": 0.29, "hse06_band_gap_eV": 0.65, "interface_energy_J_per_m2": 0.68, "interface_energy_with_no_reservoir_J_per_m2": 0.91, "values_are": "means over the cells", "cells_without_a_result": 0, "barrier_standard_error_eV": 0.14, "barrier_standard_error_is": "from the 0.14 eV by which such a contact's cells usually scatter", "chemical_potentials_against_the_elements_eV": {"Ge": 0.0, "Ni": -0.67, "P": -0.22}, "cells": [{"contact_face": "(100)", "contact_strains_percent": [3.0, 3.0], "area_angstrom2": 64.4, "formula": "Ge76Ni16P40", "electron_barrier_eV": 0.36, "hole_barrier_eV": 0.29, "interface_energy_J_per_m2": 0.68, "rough_electron_barriers_at_the_semiconductors_upper_and_lower_faces_from_the_field_in_its_middle_eV": [0.25, 0.46], "k_mesh": [4, 4, 1], "largest_force_eV_per_angstrom": 0.077, "relaxation_settled": true, "thickest_mixed_layer_angstrom": 0.0, "contact_atoms": 56, "contact_atoms_over_3.6_angstrom_from_the_semiconductors": 33, "structure_from_the_learned_potential": {"lattice_angstrom": [[8.027, 0.0, 0.0], [0.0, 8.027, 0.0], [-0.025, 1.223, 40.368]], "species": ["P", "P", "P", "P", "P", "P", "P", "P", "Ni", "Ni", "Ni", "Ni", "P", "P", "P", "P", "Ge", "Ge", "Ge", "Ge", "Ge", "Ge", "Ge", "Ge", "Ge", "Ge", "Ge", "Ge", "Ge", "Ge", "Ge", "Ge", "Ge", "Ge", "Ge", "Ge", "Ge", "Ge", "Ge", "Ge", "Ge", "Ge", "Ge", "Ge", "Ge", "Ge", "Ge", "Ge", "Ge", "Ge", "Ge", "Ge", "Ge", "Ge", "Ge", "Ge", "Ge", "Ge", "Ge", "Ge", "Ge", "Ge", "Ge", "Ge", "Ge", "Ge", "Ge", "Ge", "Ge", "Ge", "Ge", "Ge", "Ge", "Ge", "Ge", "Ge", "Ge", "Ge", "Ge", "Ge", "Ge", "Ge", "Ge", "Ge", "Ge", "Ge", "Ge", "Ge", "Ge", "Ge", "Ge", "Ge", "Ni", "Ni", "Ni", "Ni", "P", "P", "P", "P", "P", "P", "P", "P", "P", "P", "P", "P", "Ni", "Ni", "Ni", "Ni", "P", "P", "P", "P", "P", "P", "P", "P", "P", "P", "P", "P", "Ni", "Ni", "Ni", "Ni", "P", "P", "P", "P"], "cartesian_positions_angstrom": [[7.146, 3.879, -17.089], [4.904, 3.88, -17.086], [4.897, 1.636, -17.038], [7.154, 1.636, -17.039], [2.013, 7.996, -15.808], [7.166, 6.79, -15.829], [4.889, 6.791, -15.829], [2.011, 5.705, -15.725], [4.025, 4.792, -15.315], [8.025, 4.788, -15.312], [8.002, 0.823, -15.127], [4.057, 0.828, -15.127], [3.103, 2.884, -14.646], [0.928, 2.882, -14.644], [6.03, 1.51, -14.113], [6.038, 3.758, -14.059], [3.328, 0.137, -12.895], [0.706, 0.133, -12.895], [4.074, 3.921, -12.708], [7.996, 3.916, -12.702], [3.949, 6.131, -11.547], [0.085, 6.127, -11.545], [3.981, 1.909, -11.273], [0.054, 1.902, -11.27], [6.028, 6.052, -10.133], [2.017, 6.027, -9.993], [6.029, 1.936, -9.925], [2.018, 2.071, -9.827], [6.027, 4.04, -8.617], [6.026, 7.962, -8.534], [2.014, 8.022, -8.519], [2.013, 4.082, -8.476], [8.002, 4.04, -7.115], [4.048, 4.04, -7.116], [4.02, 8.007, -7.103], [8.031, 8.008, -7.104], [4.021, 6.022, -5.668], [4.023, 2.011, -5.697], [-0.006, 6.022, -5.669], [-0.007, 2.011, -5.697], [6.02, 2.007, -4.257], [6.02, 6.02, -4.257], [2.007, 2.007, -4.257], [2.007, 6.02, -4.257], [6.02, 4.013, -2.838], [6.02, 8.027, -2.838], [2.007, 4.013, -2.838], [2.007, 8.027, -2.838], [0.0, 0.0, -1.419], [0.0, 4.013, -1.419], [4.013, 0.0, -1.419], [4.013, 4.013, -1.419], [0.0, 2.007, 0.0], [0.0, 6.02, 0.0], [4.013, 2.007, 0.0], [4.013, 6.02, 0.0], [2.007, 6.02, 1.419], [2.007, 2.007, 1.419], [6.02, 6.02, 1.419], [6.02, 2.007, 1.419], [2.007, 8.027, 2.838], [2.007, 4.013, 2.838], [6.02, 8.027, 2.838], [6.02, 4.013, 2.838], [4.013, 4.013, 4.257], [4.013, 0.0, 4.257], [8.027, 4.013, 4.257], [8.027, 0.0, 4.257], [4.01, 6.024, 5.682], [4.009, 2.002, 5.682], [8.022, 6.024, 5.682], [8.022, 2.002, 5.682], [6.015, 6.022, 7.108], [6.014, 1.997, 7.107], [2.001, 2.005, 7.11], [2.001, 6.012, 7.11], [6.012, 4.008, 8.512], [1.998, 4.008, 8.536], [2.002, 8.021, 8.547], [6.016, 8.023, 8.559], [8.002, 4.003, 9.949], [4.019, 4.003, 9.95], [0.002, 8.017, 10.002], [4.0, 8.016, 10.001], [7.966, 6.003, 11.415], [4.043, 6.003, 11.415], [7.971, 2.001, 11.419], [4.041, 2.001, 11.419], [1.989, 5.231, 12.699], [1.99, 2.787, 12.707], [6.003, 2.751, 12.908], [6.001, 5.262, 12.907], [-0.014, 6.156, 13.856], [3.982, 6.158, 13.855], [3.983, 1.86, 13.858], [-0.01, 1.861, 13.859], [1.983, 6.88, 14.552], [1.986, 1.135, 14.556], [7.108, 8.022, 14.578], [4.888, 8.02, 14.58], [4.836, 2.88, 15.626], [4.836, 5.139, 15.624], [7.158, 2.88, 15.625], [7.159, 5.138, 15.626], [1.985, 6.863, 16.798], [1.988, 1.146, 16.802], [7.123, 8.021, 16.842], [4.878, 8.022, 16.842], [3.999, 2.008, 17.608], [8.007, 2.007, 17.609], [3.999, 6.007, 17.608], [8.004, 6.007, 17.608], [0.862, 4.006, 18.367], [3.114, 4.008, 18.368], [6.003, 2.865, 18.391], [6.002, 5.149, 18.385], [3.128, 6.901, 19.529], [0.844, 6.898, 19.528], [3.131, 1.115, 19.525], [0.844, 1.113, 19.525], [6.0, 2.87, 20.619], [6.002, 5.157, 20.614], [0.868, 4.006, 20.639], [3.109, 4.007, 20.64], [8.009, 6.016, 21.424], [4.0, 6.017, 21.426], [8.012, 1.99, 21.429], [3.994, 1.991, 21.431], [4.878, 8.027, 22.252], [7.128, 8.028, 22.252], [1.99, 6.882, 22.371], [1.99, 1.134, 22.324]]}, "structure_relaxed_in_r2scan": {"lattice_angstrom": [[8.027, 0.0, 0.0], [0.0, 8.027, 0.0], [-0.025, 1.173, 40.332]], "species": ["P", "P", "P", "P", "P", "P", "P", "P", "Ni", "Ni", "Ni", "Ni", "P", "P", "P", "P", "Ge", "Ge", "Ge", "Ge", "Ge", "Ge", "Ge", "Ge", "Ge", "Ge", "Ge", "Ge", "Ge", "Ge", "Ge", "Ge", "Ge", "Ge", "Ge", "Ge", "Ge", "Ge", "Ge", "Ge", "Ge", "Ge", "Ge", "Ge", "Ge", "Ge", "Ge", "Ge", "Ge", "Ge", "Ge", "Ge", "Ge", "Ge", "Ge", "Ge", "Ge", "Ge", "Ge", "Ge", "Ge", "Ge", "Ge", "Ge", "Ge", "Ge", "Ge", "Ge", "Ge", "Ge", "Ge", "Ge", "Ge", "Ge", "Ge", "Ge", "Ge", "Ge", "Ge", "Ge", "Ge", "Ge", "Ge", "Ge", "Ge", "Ge", "Ge", "Ge", "Ge", "Ge", "Ge", "Ge", "Ni", "Ni", "Ni", "Ni", "P", "P", "P", "P", "P", "P", "P", "P", "P", "P", "P", "P", "Ni", "Ni", "Ni", "Ni", "P", "P", "P", "P", "P", "P", "P", "P", "P", "P", "P", "P", "Ni", "Ni", "Ni", "Ni", "P", "P", "P", "P"], "cartesian_positions_angstrom": [[7.147, 3.926, -17.07], [4.906, 3.925, -17.07], [4.889, 1.67, -17.013], [7.164, 1.67, -17.013], [2.013, 8.043, -15.836], [7.159, 6.842, -15.846], [4.892, 6.842, -15.847], [2.01, 5.783, -15.749], [3.99, 4.845, -15.334], [8.056, 4.844, -15.329], [8.013, 0.86, -15.118], [4.041, 0.859, -15.119], [3.111, 2.929, -14.66], [0.918, 2.928, -14.657], [6.028, 1.536, -14.11], [6.031, 3.744, -13.985], [3.312, 0.112, -12.917], [0.714, 0.112, -12.916], [4.063, 3.872, -12.671], [7.995, 3.87, -12.667], [3.941, 6.107, -11.559], [0.085, 6.107, -11.557], [3.968, 1.857, -11.272], [0.058, 1.855, -11.27], [6.025, 6.046, -10.148], [2.013, 6.013, -10.003], [6.025, 1.919, -9.939], [2.013, 2.021, -9.821], [6.024, 4.03, -8.641], [6.024, 7.95, -8.537], [2.011, 7.987, -8.509], [2.01, 4.058, -8.497], [7.998, 4.033, -7.133], [4.048, 4.032, -7.133], [4.021, 7.991, -7.103], [8.026, 7.992, -7.104], [4.022, 6.008, -5.671], [4.023, 2.006, -5.705], [-0.007, 6.008, -5.671], [-0.008, 2.006, -5.705], [6.02, 2.007, -4.257], [6.02, 6.02, -4.257], [2.007, 2.007, -4.257], [2.007, 6.02, -4.257], [6.02, 4.013, -2.838], [6.02, 8.027, -2.838], [2.007, 4.013, -2.838], [2.007, 8.027, -2.838], [0.0, 0.0, -1.419], [0.0, 4.013, -1.419], [4.013, 0.0, -1.419], [4.013, 4.013, -1.419], [0.0, 2.007, 0.0], [0.0, 6.02, 0.0], [4.013, 2.007, 0.0], [4.013, 6.02, 0.0], [2.007, 6.02, 1.419], [2.007, 2.007, 1.419], [6.02, 6.02, 1.419], [6.02, 2.007, 1.419], [2.007, 8.027, 2.838], [2.007, 4.013, 2.838], [6.02, 8.027, 2.838], [6.02, 4.013, 2.838], [4.013, 4.013, 4.257], [4.013, 0.0, 4.257], [8.027, 4.013, 4.257], [8.027, 0.0, 4.257], [4.009, 6.022, 5.692], [4.008, 2.004, 5.691], [8.024, 6.022, 5.692], [8.025, 2.004, 5.691], [6.016, 6.024, 7.123], [6.015, 1.998, 7.12], [2.002, 2.006, 7.128], [2.002, 6.014, 7.129], [6.012, 4.009, 8.535], [1.999, 4.009, 8.562], [2.0, 8.023, 8.562], [6.014, 8.026, 8.567], [8.002, 4.008, 9.976], [4.02, 4.008, 9.976], [-0.001, 8.024, 10.007], [4.0, 8.024, 10.007], [7.961, 6.018, 11.424], [4.053, 6.019, 11.424], [7.969, 2.001, 11.429], [4.045, 2.001, 11.429], [1.992, 5.241, 12.695], [1.993, 2.794, 12.709], [6.005, 2.782, 12.891], [6.005, 5.246, 12.886], [-0.004, 6.142, 13.859], [3.984, 6.142, 13.859], [3.979, 1.881, 13.859], [0.001, 1.881, 13.859], [1.99, 6.896, 14.545], [1.99, 1.118, 14.552], [7.122, 8.025, 14.563], [4.883, 8.025, 14.564], [4.846, 2.888, 15.626], [4.849, 5.132, 15.629], [7.159, 2.888, 15.625], [7.156, 5.132, 15.628], [1.989, 6.844, 16.769], [1.988, 1.158, 16.782], [7.136, 8.022, 16.826], [4.868, 8.022, 16.827], [3.992, 2.008, 17.585], [8.012, 2.007, 17.585], [3.995, 6.009, 17.59], [8.009, 6.01, 17.59], [0.862, 4.008, 18.364], [3.115, 4.008, 18.363], [6.001, 2.876, 18.382], [6.002, 5.15, 18.394], [3.128, 6.888, 19.503], [0.848, 6.889, 19.504], [3.132, 1.137, 19.5], [0.844, 1.137, 19.501], [6.001, 2.847, 20.6], [6.001, 5.145, 20.635], [0.864, 4.005, 20.611], [3.111, 4.005, 20.611], [8.011, 6.014, 21.409], [3.99, 6.014, 21.409], [8.009, 1.996, 21.418], [3.993, 1.997, 21.417], [4.863, 8.033, 22.218], [7.138, 8.033, 22.219], [1.987, 6.872, 22.334], [1.988, 1.157, 22.26]]}}], "notes_on_the_results": {"notes": ["at electron barriers under 0.28 eV the Fermi level is inside r²SCAN's own conduction band, whose electrons may hold the barrier up", "the search could add or remove atoms at the chemical potentials given, as if from a reservoir, and the interface energy includes what that gained; had the two crystals been their only source, with pure elements left over, the same cells would give 0.91 J/m², or less if those elements reacted in turn"]}, "run_times": ["structure search with the learned potential PET-MAD (132 atoms): 724 s on 16 vCPUs (AMD EPYC).", "r²SCAN relaxation in our DFT code (132 atoms): 145 s on 16 vCPUs (AMD EPYC).", "r²SCAN single point in our DFT code (132 atoms): 1,060 s on 16 vCPUs (AMD EPYC)."]}